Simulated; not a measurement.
{"formula": "Ba2RhAuGa", "space_group": "P4/nmm", "property": "orbital make-up of the electronic states", "method": {"name": "r²SCAN, with Löwdin's projections of the states", "program": "our DFT code", "known_error": "In our tests on 61 crystals, our DFT code and VASP agreed within 0.05 eV on a centre and 1 point on a share nine times in ten, but another choice of orbitals often changes a share by 10 to 60% of itself, and typically moves a centre by 0.1 eV, or by 0.3 for an early metal's d and 0.7 for a metal's p."}, "notes": ["Our DFT code projects the states on free atoms' orbitals, made orthogonal by Löwdin's method, and our own script averages over energy, so counts and shares are approximate.", "A shell's centre is the mean energy of the middle 80% of its filled states, over all its element's atoms, and its marks are the means around their 10% and 90% points. Its count includes its share of the bonds, so a formally empty shell has one too.", "Energies are from the Fermi level, and states are counted down to −12 eV, or −17 for Ba 5p, Ga 4s and Ga 4p. A shell may have gaps between its marks, so its centre is a mean and needn't be a level. Weight in a distant band can pull a mark far out, and the centre too.", "Densities of states are of both spins, and are converged to about 5%, except beside narrow peaks and in dips. Those at the Fermi level are averaged over about 0.1 eV, so beside a steep edge they take in its tail.", "The rest of the states lies in shells that aren't named, such as most elements' outer s, or in no orbital, as between the atoms. Most metals' empty p shells aren't projected on, so their neighbours' counts and shares take in part of that weight.", "The empty d shell of Ba is projected on for the shares, and not for the counts.", "The d shell of Ba is wide enough to take in part of the neighbours' states, so its weight at the Fermi level can be too high.", "These states are calculated without spin–orbit coupling, which would split Au 5d and Ba 5p."], "structure": {"origin_choice": 2, "cell": {"a": 4.549, "c": 15.11}, "sites": [["Ba", "2c", 0.25, 0.25, 0.1635], ["Ba", "2c", 0.25, 0.25, 0.6064], ["Rh", "2a", 0.75, 0.25, 0], ["Au", "2c", 0.25, 0.25, 0.3875], ["Ga", "2c", 0.25, 0.25, 0.9285]], "relaxed_in": "r²SCAN", "starting_structure": "a calculated one from the Alexandria database"}, "values": {"filled_shells": {"Ba 5p": {"electrons_per_atom": 6.0, "centre_eV": -14.14, "lower_mark_eV": -14.5, "upper_mark_eV": -13.8}, "Rh 4d": {"electrons_per_atom": 8.5, "centre_eV": -2.38, "lower_mark_eV": -3.9, "upper_mark_eV": -1.3}, "Au 5d": {"electrons_per_atom": 9.8, "centre_eV": -4.95, "lower_mark_eV": -5.2, "upper_mark_eV": -4.8}, "Ga 4s": {"electrons_per_atom": 1.4, "centre_eV": -6.34, "lower_mark_eV": -7.5, "upper_mark_eV": -2.1}, "Ga 4p": {"electrons_per_atom": 2.4, "centre_eV": -2.27, "lower_mark_eV": -5.5, "upper_mark_eV": -0.4}}, "states_at_the_fermi_level_per_eV_per_atom": 0.45, "mean_states_per_eV_per_atom_in_ranges_from_the_fermi_level": {"−1.5 to 0 eV": 0.48, "−0.3 to 0 eV": 0.49, "0 to 0.3 eV": 0.5, "0 to 1.5 eV": 0.94}, "shares_at_the_fermi_level_percent": {"Ba 5d": 46, "Ga 4p": 15, "Rh 4d": 11, "Ga 4s": 3, "Au 5d": 1, "the rest": 24}, "states_at_the_fermi_level_per_eV_per_atom_of_its_element": {"Ba 5d": 0.52, "Rh 4d": 0.25, "Au 5d": 0.019, "Ga 4s": 0.057, "Ga 4p": 0.34}}, "ground_state": {"method": "r²SCAN", "program": "our DFT code", "energy_above_hull_meV_per_atom": 26, "magnetic_order": "none"}, "notes_on_the_results": {"notes": ["Within 1.5 eV of the Fermi level the density of states, per eV and atom and averaged over about 0.1 eV, is highest (1.53) at +0.95 eV. It stays above half of that from +0.78 to +1.43 eV. Within 1.5 eV of the Fermi level it is lowest (0.31) at −1.30 eV."]}, "run_times": {"this_property": ["Our DFT code, r²SCAN single point with density of states, 2 runs (10 atoms, 192 k-points, 1,125-point k-mesh for the density of states): 24 to 26 s each on 16 vCPUs (AMD EPYC).", "Of these, the runs added for the analysis of the shells (methods run: r²SCAN) used 6.9 vCPU-minutes.", "Of these, the runs added for the analysis of the Fermi level (methods run: r²SCAN) used 6.4 vCPU-minutes.", "A calculation may also rest on runs that weren't added for it."]}}